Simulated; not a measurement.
{"formula": "Sr2Cu3Si2", "space_group": "C2/m", "property": "relaxed structure and formation energy", "method": {"name": "r²SCAN", "program": "dft", "known_error": "On alloys and other crystals with few anions or none in our tests, it missed measured formation enthalpies by 0.05 eV per atom and volumes by 1.5% on average. Its competing phases and elements may have used any of our builds. Put on one zero, their energies agreed within 0.13 meV per atom in nine of ten, but about one magnetic run in fifty ended in another state."}, "notes": ["A learned potential took the relaxation's first steps, and DFT finished it. No distortion of lower symmetry was looked for, except any that an order of spins or orbitals brings, so the crystal may be unstable against one.", "The hull is built from a list of measured and predicted phases of these elements, in the same method. Most of those were relaxed by a learned potential and then loosely by DFT, which in a few left the potential's cell as it was.", "In our tests the cohesive energies of 22 transition metals missed by 0.4 eV per atom on average, and a compound carries its elements' errors in proportion.", "The states at the Fermi level are averaged over about 0.1 eV.", "A label such as Cu1 counts that element's sites, in the structure's order.", "The formation energy is relative to fcc Sr (ferromagnetic in r²SCAN, unlike the real metal; the moments lower that metal by about 8 meV per Sr atom), fcc Cu and diamond Si."], "structure": {"cell": {"a": 11.375, "b": 3.981, "c": 7.178, "beta": 122.74}, "sites": [["Sr", "4i", 0.3694, 0, 0.2457], ["Cu", "2a", 0, 0, 0], ["Cu", "4i", 0.1622, 0, 0.415], ["Si", "4i", 0.363, 0, 0.7964]], "relaxed_in": "r²SCAN", "before_relaxation": {"source": "a calculated one from the Alexandria database", "space_group": "C2/m", "cell": {"a": 11.377, "b": 4.016, "c": 7.214, "beta": 122.12}, "sites": [["Sr", "4i", 0.3682, 0, 0.2435], ["Cu", "2a", 0, 0, 0], ["Cu", "4i", 0.1597, 0, 0.4164], ["Si", "4i", 0.3628, 0, 0.7955]]}}, "values": {"formation_energy_eV_per_atom": -0.242, "energy_above_hull_meV_per_atom": 127, "cohesive_energy_eV_per_atom": 3.76, "band_gap_eV": 0.0, "states_at_fermi_level_per_eV_per_atom": 0.42, "unenhanced_sommerfeld_coefficient_mJ_per_K2_per_mol_of_atoms": 0.99, "density_g_per_cm3": 5.13, "volume_Å3_per_atom": 19.53, "magnetic_order": "none", "dimensions_of_bonding": 3, "is_polar": false, "nearest_neighbours_Å": {"Cu–Si": 2.42, "Sr–Cu": 3.18}, "neighbours": {"Sr": "8 Cu at 3.18 to 3.57 Å, 4 Si (3 at 3.19 and 1 at 3.22 Å) and 5 Sr (1 at 3.23, 2 at 3.66 and 2 at 3.98 Å)", "Cu1": "4 Si at 2.46 Å, 2 Cu at 2.52 Å and 6 Sr (4 at 3.48 and 2 at 3.57 Å)", "Cu2": "3 Si (2 at 2.42 and 1 at 2.44 Å), 3 Cu (1 at 2.52 and 2 at 2.61 Å) and 5 Sr (1 at 3.18, 2 at 3.31 and 2 at 3.49 Å)", "Si": "5 Cu (2 at 2.42, 1 at 2.44 and 2 at 2.46 Å), 1 Si at 2.90 Å and 4 Sr (3 at 3.19 and 1 at 3.22 Å)"}, "lowest_mixture_of_other_formulas": [{"formula": "SrCu2Si", "space_group": "P6_3/mmc", "share_of_atoms": 0.816, "formation_energy_eV_per_atom": -0.319, "structure_is_from": "Alexandria"}, {"formula": "Sr2CuSi3", "space_group": "Fmmm", "share_of_atoms": 0.122, "formation_energy_eV_per_atom": -0.549, "structure_is_from": "OQMD"}, {"formula": "Sr2Si", "space_group": "Pnma", "share_of_atoms": 0.061, "formation_energy_eV_per_atom": -0.463, "structure_is_from": "the Materials Project"}], "energy_above_that_mixture_meV_per_atom": 114}, "notes_on_the_results": {"notes": ["The crystal lies 127 meV per atom above another structure of this formula, one from our own calculations in space group R-3m. That structure has a formation energy of −0.369 eV per atom and 20.9 Å³ per atom, and is listed with 14 atoms in its primitive cell. On its own mesh of k-points, that structure's gap is zero in r²SCAN.", "No lower state came from starting with parallel or opposed spins."]}, "run_times": {"relaxation_and_ground_state": ["The learned potential PET-MAD, first guess at the structure, which DFT may not use (7 atoms): 13 s on 4 vCPUs (AMD EPYC).", "r²SCAN single point, 8 runs (7 atoms): from 8 s (240 k-points, light settings) to 23 s (72 k-points, spin-polarised) on 4 vCPUs (AMD EPYC), summing to 2.0 min.", "r²SCAN single point, 5 runs: from 8 s (7 atoms, 675 k-points) to 18 s (14 atoms, 120 k-points, spin-polarised, light settings) on 16 vCPUs, summing to 74 s.", "r²SCAN relaxation (7 atoms, 288 k-points, 5 steps): 11 s on 16 vCPUs (AMD EPYC).", "r²SCAN single point with band energies (7 atoms, 320 k-points, bands at 432 k-points): 13 s on 16 vCPUs (AMD EPYC).", "Together these used 35 vCPU-minutes."]}}